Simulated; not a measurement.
{"formula": "Cu4NiSi2S7", "space_group": "P1", "property": "surface energy and band edges", "of": {"face": "(1 -2 1)", "terminations": ["7 S, with Cu4NiSi2 at 0.73 Å beneath it as cut", "Cu4NiSi2, with 7 S at 0.73 Å beneath it as cut"]}, "method": {"name": "r²SCAN on a slab", "program": "dft"}, "notes": ["Those differ slightly, which adds to the error of any difference between the runs, and can by itself fail a check.", "The cut breaks 4.9 Cu–S (2.27 to 2.31 Å), 2.4 Si–S (2.11 to 2.14 Å) and 1.2 Ni–S (2.30 Å) bonds per nm², for the two new faces together.", "The slab's two sides differ, so its energy and stress are their means, and any pair of numbers is in the order of the terminations.", "The slab is bare and stoichiometric. A learned potential (PET-OMat) chose its cut.", "The remaining notes are on the crystal's structure and ground state.", "r²SCAN can choose the wrong magnetic order, or give one to a crystal that really has none."], "caution": "Some of these results are doubtful; see the notes after them.", "values": {"mean_surface_energy_J_per_m2": null, "ionisation_energy_eV": null, "electron_affinity_eV": null}, "structure": {"cell": {"a": 5.259, "b": 6.297, "c": 8.149, "alpha": 97.34, "beta": 91.12, "gamma": 114.22}, "sites": [["Cu", "1a", 0, 0, 0], ["Cu", "1a", 0.13, 0.2935, 0.4271], ["Cu", "1a", 0.4179, 0.8525, 0.2955], ["Cu", "1a", 0.5774, 0.1567, 0.7214], ["Ni", "1a", 0.3073, 0.6054, 0.8704], ["Si", "1a", 0.7184, 0.4239, 0.1436], ["Si", "1a", 0.8825, 0.7225, 0.5755], ["S", "1a", 0.0859, 0.7016, 0.0808], ["S", "1a", 0.2361, 0.0014, 0.507], ["S", "1a", 0.4003, 0.3008, 0.9424], ["S", "1a", 0.5589, 0.5693, 0.3618], ["S", "1a", 0.6937, 0.8561, 0.7685], ["S", "1a", 0.8019, 0.1437, 0.2093], ["S", "1a", 0.9748, 0.4462, 0.6494]], "relaxed_in": "r²SCAN", "starting_structure": "a measured one from the Crystallography Open Database", "slab": {"atoms": 168, "thickness_A": 17.9, "surface_cell": {"a": 9.78, "b": 16.72, "gamma": 88.5}}}, "ground_state": {"method": "r²SCAN", "program": "dft", "energy_above_hull_meV_per_atom": 4, "magnetic_order": "antiferromagnetic"}, "notes_on_the_results": {"notes": ["As cut, the slab seems to have an electric field inside, from a polar cut or from charge that passes between its sides, and it wasn't relaxed. Another termination of this face needn't have one. Such a field tilts a slab's levels, and makes its energy depend on its thickness. So its figures are unreliable, and none is given as a value.", "The remaining notes are on the crystal's structure and ground state.", "The crystal's relaxation began in space group C2 with 14 atoms in the primitive cell, and didn't keep that symmetry.", "The pattern of the opposed spins is in doubt, since the order that was lowest in rougher runs seems to lack a change of structure by which the ground state gained.", "Calculated moments can open a gap as narrow as this crystal's in one that is really a metal, as r²SCAN's do in TaSe₂, though a real gap may also be wider."], "on_the_method": {"known_error": "None applies, since it gives no value."}}, "run_times": {"this_property": ["The learned potential PET-OMat, first guess at the structure, which DFT may not use (28 atoms): 12 s on 4 vCPUs (AMD EPYC).", "The learned potential PET-OMat, screening and relaxations of candidate slabs, 7 runs: from 8 s (at most 96 atoms) to 4.1 min (at most 194 atoms, 8 faces) on 16 vCPUs, summing to 13 min.", "r²SCAN single point, 17 runs (spin-polarised): from 58 s (28 atoms, 75 k-points) to 12 min (168 atoms, 6 k-points, cell with vacuum) on 16 vCPUs (AMD EPYC), summing to 87 min.", "r²SCAN single point, 15 runs (spin-polarised): from 8.7 min (84 atoms, 54 k-points, cell with vacuum) to 54 min (168 atoms, 25 k-points, cell with vacuum) on 32 vCPUs, summing to 5.7 h.", "r²SCAN relaxation in a fixed cell, 9 runs (spin-polarised, cell with vacuum): from 3.3 min (56 atoms, 12 k-points, 7 steps) to 17 min (84 atoms, 24 k-points, 8 steps) on 16 vCPUs, summing to 85 min.", "r²SCAN relaxation in a fixed cell, 6 runs (spin-polarised, cell with vacuum): from 6.5 min (112 atoms, 12 k-points, 5 steps) to 16 min (168 atoms, 9 k-points, 8 steps) on 32 vCPUs (AMD EPYC), summing to 66 min.", "HSE06 single point with band energies (28 atoms, 24 k-points, bands at 2 k-points, spin-polarised): 2.1 min on 32 vCPUs (AMD EPYC).", "r²SCAN single point with band energies, 2 runs (28 atoms, bands at 1 k-point, spin-polarised): 27 s (24 k-points) and 48 s (45 k-points) on 16 vCPUs (AMD EPYC).", "r²SCAN single point with band energies (168 atoms, 24 k-points, bands at 14 k-points, spin-polarised, cell with vacuum): 39 min on 32 vCPUs (Intel Xeon).", "HSE06 single point, 2 runs (56 atoms, 12 k-points, spin-polarised, cell with vacuum): 4.0 to 6.8 h each on 32 vCPUs.", "r²SCAN single point, 3 runs (spin-polarised, cell with vacuum): from 49 min (84 atoms, 54 k-points) to 5.0 h (168 atoms, 24 k-points) on 32 vCPUs, summing to 6.8 h.", "HSE06 single point, with its SCF unconverged, 3 runs (112 atoms, spin-polarised, cell with vacuum): from 65 min (4 k-points) to 2.0 h (6 k-points) on 32 vCPUs (Intel Xeon), summing to 4.8 h.", "HSE06 single point, out of memory, 3 runs (112 atoms, spin-polarised, cell with vacuum): from 24 s (4 k-points) to 82 s (6 k-points) on 16 vCPUs (AMD EPYC), summing to 2.3 min.", "Together these used 1005 vCPU-hours.", "These runs were for 7 cuts of its faces together."]}}